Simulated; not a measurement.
{"formula": "AlSb2O6", "space_group": "P321", "property": "plasma frequency and Fermi velocity", "method": {"name": "r²SCAN", "program": "The DFT code and BoltzTraP2 26.3.1", "known_error": "In our tests on 28 metals, its plasma frequencies missed the measured ones by 13% in the median and were mostly too high, most of all in the magnets Fe and FeSn, at 1.7 and 2.6 times the measured."}, "notes": ["BoltzTraP2 interpolated the bands from 255 irreducible k-points. The sums over the Fermi surface are at 300 K, without spin–orbit coupling. The plasma frequency is Drude's, unscreened. All electrons are taken to have one mean free path λ, which isn't calculated. Correlations that make electrons heavier are left out."], "caution": "The crystal's structure or ground state is in some doubt; see the notes after the results.", "values": {"plasma_frequency_eV": 2.21, "rms_fermi_velocity_1e5_m_per_s": 3.58, "resistivity_times_mean_free_path_1e-16_ohm_m2": 40.8, "lowest_plasma_frequency_eV": 1.72, "highest_plasma_frequency_eV": 2.96, "resistivity_times_mean_free_path_along_best_axis_1e-16_ohm_m2": 24.0, "resistivity_times_mean_free_path_along_worst_axis_1e-16_ohm_m2": 62.5}, "structure": {"cell": {"a": 8.619, "c": 4.657}, "sites": [["Al", "1a", 0, 0, 0], ["Al", "2d", "1/3", "2/3", 0.4929], ["Sb", "3e", 0.364, 0, 0], ["Sb", "3f", 0.698, 0, 0.5], ["O", "6g", 0.0981, 0.2101, 0.2282], ["O", "6g", 0.1216, 0.5871, 0.2732], ["O", "6g", 0.2229, 0.4507, 0.715]], "relaxed_in": "r²SCAN", "starting_structure": "a calculated one from the Alexandria database"}, "ground_state": {"method": "r²SCAN", "program": "dft", "energy_above_hull_meV_per_atom": 110, "magnetic_order": "none"}, "notes_on_the_results": {"notes": ["The plasma frequency is 1.72 eV in the ab plane and 2.96 along c, with a root mean square of 2.21. On their own k-mesh, these sums have 0.16 states per eV and atom at the Fermi level.", "The resistivity times λ is 62.5 × 10⁻¹⁶ Ω m² in the ab plane and 24.0 along c, with a harmonic mean of 40.8.", "The remaining notes are on the crystal's structure and ground state.", "The ground state's Fermi level lies about 2.2 eV above a gap of about 0.8 eV, with 3 electrons between them for every 27 atoms, and about 0.9 eV below a gap of about 0.3 eV, with 3 holes between them for every 27 atoms.", "By the formula's charges, its Sb has a partly filled s shell, so in the real crystal those ions may split into two valences and open a gap. In our tests BaBiO₃, SrBiO₃ and BiO₂ were metals with one Bi site, but had gaps in lower forms with two."]}, "run_times": {"this_property": ["r²SCAN single point with band energies, 5 runs (27 atoms, 243 k-points): from 14 s (bands at 44 k-points) to 1.9 min (bands at 320 k-points) on 16 vCPUs (Intel Xeon), summing to 5.6 min.", "BoltzTraP2, band interpolation and Boltzmann transport, 3 runs (27 atoms, 3 bands): from 2 s (44 irreducible k-points) to 3 s (110 irreducible k-points) on 4 vCPUs (AMD EPYC), summing to 7 s.", "Together these used 91 vCPU-minutes."]}}